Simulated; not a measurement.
{"formula": "Ba(OH)Br", "space_group": "Pnma", "property": "point defect", "of": {"defect": "O on Br's site"}, "method": {"name": "r²SCAN supercell at one k-point, searched from several starting structures in PBEsol, corrected for its size, and set against HSE06's band edges", "program": "VASP 6.6.1, with our DFT code for the band edges and the permittivity, and pydefect 0.10.1 for the correction"}, "notes": ["Charges from +3 to −1 were calculated, in a supercell of 64 atoms whose images lie 11.6 Å apart. There, at one mean-value k-point, away from Γ, VASP relaxed 18 defect structures with PBEsol, and then, with r²SCAN, the best at each charge that the defect held. A relaxation stops, often at its first step in the second functional, once it is predicted to gain under 4 meV more in the first or 8 meV in the second, and that gain is counted. One that runs out of steps may have up to 50 meV left. The size correction (after Kumagai and Oba) uses a static permittivity of 7.3 to 12.3 by axis.", "The remaining notes are on the crystal's structure and ground state.", "The gap in r²SCAN is typically 20 to 30% too narrow, by our tests."], "caution": "Some of these results are doubtful; see the notes after them.", "values": {"stable_charges": null, "transition_levels": null, "formation_energy_with_fermi_level_at_valence_band_top_eV": null, "formation_energy_with_fermi_level_in_mid_gap_eV": null}, "structure": {"cell": {"a": 7.606, "b": 4.391, "c": 10.523}, "sites": [["Ba", "4c", 0.1966, 0.25, 0.0919], ["O", "4c", 0.3612, 0.25, 0.4624], ["H", "4c", 0.2645, 0.25, 0.4032], ["Br", "4c", 0.4654, 0.25, 0.8227]], "relaxed_in": "r²SCAN", "starting_structure": "a calculated one from the Materials Project"}, "ground_state": {"method": "r²SCAN", "program": "our DFT code", "energy_above_hull_meV_per_atom": 0, "magnetic_order": "none"}, "notes_on_the_results": {"notes": ["The band edges are HSE06's, by our DFT code, 5.7 eV apart. Aligned by the mean electrostatic potential, HSE06's valence-band top lies 0.63 eV below r²SCAN's, and its conduction-band bottom 0.12 eV above r²SCAN's, whose gap is 5.00 eV with the supercell's settings. Unless it is said below, a deep level stays put while those edges move, so its depth changes by that edge's shift.", "The defect's levels aren't settled, since at a charge of +3 the whole cell rearranged. Started from the same rearrangement, the perfect supercell gains nothing that matters in PBEsol, so the rearrangement is the defect's own, and reaches too far for this cell.", "The study goes on without counting those runs of the defect, so none of the numbers below is settled. As the Fermi level rises through the gap, the defect's charge goes from +2 to +1, then 0, then −1. (+2/+1) lies 0.29 eV above the valence-band top and 5.46 eV below the conduction-band bottom. (+1/0) lies 1.70 eV above the valence-band top and 4.05 eV below the conduction-band bottom. (0/−1) lies 2.24 eV above the valence-band top and 3.50 eV below the conduction-band bottom. A missing state could only deepen the acceptor level.", "At a charge of −1, it has 3 Ba at 2.47 to 2.62 Å, where Br had 2 H at 2.93 Å and 5 Ba at 3.50 Å (of which 2 Ba are now 3.70 Å away and 2 H are now 3.63 to 3.68 Å away), and lies 0.4 Å off the site, and one Ba atom has moved 1.2 Å towards the defect's site. At a charge of 0, with one unpaired electron and 94% of the atoms' spin on one O, it has 3 Ba at 2.73 to 2.85 Å, where Br had 2 H at 2.93 Å and 5 Ba at 3.50 Å (of which 2 Ba are now 4.11 Å away and 2 H are now 3.38 Å away), and lies 0.7 Å off the site, and one H atom has moved 1.0 Å towards the defect's site. At a charge of +1, it has 1 Br at 1.82 Å, 2 H at 2.73 to 2.77 Å and 3 Ba at 2.85 to 3.69 Å, where Br had 2 H at 2.93 Å and 5 Ba at 3.50 Å (of which 2 Ba are now 5.29 Å away), and lies 2.0 Å off the site. At a charge of +2, with one unpaired electron and 69% of the atoms' spin on two O, it has 1 Br at 1.78 Å and 2 Ba at 2.88 Å, where Br had 2 H at 2.93 Å and 5 Ba at 3.50 Å (of which 3 Ba are now 4.46 to 6.08 Å away and 2 H are now 3.39 to 3.44 Å away), and lies 2.8 Å off the site.", "Formation energy, not settled: 1.10 eV with the Fermi level in mid-gap (−0.26 eV at the valence-band top and −1.78 eV at the conduction-band bottom), under the conditions of growth that favour the defect most, with chemical potentials, counted from the elements at 0 K, of −1.10 eV for O and −1.76 eV for Br, in equilibrium with O₂ gas at 1000 K and 1 bar, solid Ba(OH)₂ from the Materials Project and solid Ba₂OBr₂ from the Materials Project. Under the conditions that favour it least, it costs 1.17 eV more. Where the energy is below zero, the defect would form until it had moved the Fermi level.", "At a charge of 0 the defect can capture an electron from the conduction-band bottom, which frees 3.50 eV. Its luminescence isn't settled, since its levels aren't, so these numbers are only for information. The atoms then move, by 9.5 amu^½ Å in mass-weighted distance, and give 1.48 eV to phonons, so the emission peaks at 2.03 eV. Of that relaxation, 0.43 eV is the correction for the cell's size, mostly for the ions' polarisation beyond it. The motion and its forces are only those within the cell. By the forces that set off that motion, the phonons' mean energy is 23 meV, and so the Huang–Rhys factor is 63. That makes the band 0.44 eV wide at half its height in the cold, and 0.67 eV at 300 K. The two states' parabolas cross 0.70 eV up, which is the classical barrier to capture without light. Any error in HSE06's gap passes into these energies.", "At a charge of +3 at least one starting structure didn't settle, or rearranged the whole cell, and is left out. That near the valence-band top, and at so high a charge, (+2/+1) may not lie in the gap at all, given the error of the correction for the cell's size.", "These further numbers aren't settled. Another state at a charge of +3 isn't counted, since the whole cell rearranged. If it is counted, then by r²SCAN's own states, at +3, +2, +1, 0 and −1, (+3/+1) lies 0.55 eV above the valence-band top.", "At a charge of +1 and +2 it has moved so far that it is really an interstitial beside a vacancy. Only the nearest neighbours are listed, so longer bonds may be left out."], "on_the_method": {"known_error": "This sort of defect wasn't checked systematically, but donors' levels deeper than 0.1 eV were 0.4 eV from measured ones on average, and anion vacancies' 0.6 eV; formation energies were 0.5 eV off for Schottky and Frenkel pairs, nearly all in halides, and a like calculation of neutral oxygen vacancies was 0.8 eV off."}}, "run_times": {"this_property": ["Our DFT code, r²SCAN single point (16 atoms, 36 k-points): 8 s on 4 vCPUs (AMD EPYC).", "Our DFT code, HSE06 single point (16 atoms, 20 k-points): 41 s on 16 vCPUs (AMD EPYC).", "Our DFT code, r²SCAN single point with band energies (16 atoms, 72 k-points, bands at 4 k-points): 14 s on 4 vCPUs (AMD EPYC).", "Our DFT code, r²SCAN DFPT Γ-point phonons, permittivity and Born charges with their ground state (16 atoms, 36 k-points, further k-points of its own for the field's response): 35 s on 16 vCPUs (AMD EPYC).", "pydefect, finite-size charge corrections, 23 runs: 1 to 3 s each on 4 vCPUs, summing to 43 s.", "Its runs, timed or not, include those on the perfect crystal, and any on an element, but not those behind its hull of competing phases."]}}